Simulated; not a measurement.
{"fragment": "SiCl4", "formula": "SiCl4", "covered_by": "CH3*, 4 in the cell, or 3.5 a nm²", "face": "NiSi₂(111)", "about": "Part of a network of reactions for the thermal atomic layer deposition of NiSi2 on itself. The slab was cut from the crystal at rev-vdW-DF2's lattice (a = 5.437 Å), and is 10.9 Å thick, with its lowest 50% of atoms held and Si outermost. In rev-vdW-DF2 it had the lowest surface energy of 18 endings of 9 low-index faces that aren't polar, each in its smallest cell, at chemical potentials midway between those of the film's equilibria with its two neighbouring solids. In rev-vdW-DF2's tests of this slab with Cl, CO and an adatom, a finer k-mesh than the energies' moved an energy of adsorption by up to 0.02 eV (2.5%), a wider cell (where the site was the same) by 0.009 eV (1.1%), and more held layers by 0.01 eV (1.2%), where the percentages are of those energies' mean size.", "method": "Plane-wave PAW DFT in our DFT code. rev-vdW-DF2 made the structures and vibrations, from starts that learned potentials proposed, and r²SCAN+rVV10, optB88-vdW and RPBE are single points on those structures. optB88-vdW is close kin to rev-vdW-DF2, so their agreement shows little. RPBE has no dispersion, so it binds large fragments too weakly, to the slab and to each other. A star marks what is adsorbed. Energies are electronic, with no zero-point energy unless they say so. PET-MAD ran with D3 dispersion. The slab is Ni36Si72, with its lowest 54 atoms held, in a cell of 1.15 nm² by 30 Å, with a dipole correction. Its k-mesh is 2×2 shifted for structures and 3×3 shifted for energies, which are extrapolated from a Gaussian smearing of 0.2 eV. Each energy had a search for lower electronic states. rev-vdW-DF2's also tested for a magnet, and the other methods have spin only where it found one. In a bond or a structure the slab's atoms are marked (s) and the layer's (l), and z is from the slab's highest atom under the layer alone. Atoms count as bonded within 1.22 times the sum of their covalent radii plus 0.1 Å, and hollows of different stacking aren't told apart. Wavenumbers are with the slab held still, so by the reduced mass the stretch of a bond to one of its atoms is too low, by up to about half where that atom is much the lighter. The layer is held still too, so the stretch of a heavy atom's bond to one of its light atoms can be several times too low. The layer's copies are spectators, and whatever the equation names is added to them. Every structure has that same count, which stay whole on the slab but are arranged anew, and its energy is taken against the layer alone, as its own search arranged it, which needn't be the lowest way. What is added can squeeze the spectators into the rest of a small cell, which can cost more than on a wide face at this coverage. Only a metal atom that is added, bare or in a complex, may bond to spectators, and not if one of its ligands is their like. Any other bond to one counts as another species, and so as another step. Whether such a layer would form, or last at a process's temperature, isn't tested here.", "the_layer_alone_in_rev-vdW-DF2": {"copies_by_their_bonds": {"C to 1 Si": 4}}, "known_errors": ["Against 9 binding energies of H, O and small molecules on Ru, Rh and Ir, derived from measurements, the mean absolute error was 0.33 eV (29% of the mean size) in rev-vdW-DF2, 0.49 (43%) in r²SCAN+rVV10, 0.33 (29%) in optB88-vdW and 0.29 (25%) in RPBE. In rev-vdW-DF2, all of them were too strong. RPBE's error is mostly that of NH₃ and two alkanes, which it binds too weakly or not at all. In rev-vdW-DF2, 7 differences between them of over 0.2 eV (0.61 on average) were 25% off, and 100% had the right sign. So rev-vdW-DF2 missed our pass mark (0.2 eV and 25%, with differences under 50% off and 85% right in sign). Trends between faces are barely tested. No measured case had a halogen, a precursor or a large ligand, or was on Mo or a compound.", "That check is of clean faces. Among spectators only two values were checked, water's binding among O on Ru and CO's barrier to burning among O on Rh (with 0.44 of a layer, against the measured 0.5), and the mean absolute error was 0.18 eV (20% of the mean size) in rev-vdW-DF2, 0.33 (37%) in r²SCAN+rVV10, 0.18 (21%) in optB88-vdW and 0.27 (30%) in RPBE. These are too few for a pass.", "A lower arrangement may exist. A fragment that is no step's reactant has seldom had such a start.", "Of 161 random states and tops on covered faces, a search twice as long from another seed found one lower by over 0.1 eV for 29 (18%), by 1.12 eV at most, and only a higher one for 25. It found one for 1 of the 2 that had none.", "In 14 random cases with no spin in the narrower cells, VASP's r²SCAN+rVV10 gave the saddles' heights over their two ends within 0.008 eV of this program's on average (1.0% of their mean size), and 0.04 eV at worst."], "search": "The learned potential PET-MAD relaxed 56 starts, and then 32 changes to the lowest. The starts brought the free molecule down onto the layer or into a hole in it, or took its poses from the clean face, so a lower form may lie behind a barrier. Another learned potential relaxed the lowest again. DFT relaxed 4 of the proposed structures.", "reaction": "SiCl4(g) → SiCl4*", "its_energy_eV": {"covered": {"rev-vdW-DF2": -0.44, "r²SCAN+rVV10": -0.43, "optB88-vdW": -0.59, "RPBE": 0.17, "range": "0.76 eV, 187% of their mean size (0.16 eV without RPBE)", "signs": "differ, but only by RPBE's"}, "clean": {"rev-vdW-DF2": -0.4, "r²SCAN+rVV10": -0.42, "optB88-vdW": -0.52, "RPBE": 0.23}}, "rise_from_the_clean_face_eV": {"rev-vdW-DF2": -0.03, "r²SCAN+rVV10": -0.01, "optB88-vdW": -0.08, "RPBE": -0.06, "range": "0.07 eV, of values near zero (0.07 eV without RPBE)", "signs": "too near zero to tell"}, "in_rev-vdW-DF2": {"bonded": "it lies clear of the slab", "bonded_on_the_clean_face": "no bond to the slab", "bonds_to_the_slab_Å": "none, and the nearest contact is 3.79 Å", "own_bonds_Å": {"Cl1–Si2": 2.04, "Si2–Cl3": 2.04, "Si2–Cl4": 2.04, "Si2–Cl5": 2.04}, "bader_charge_e": -0.05, "bader_charges_e": {"Cl1": -0.72, "Si2": 2.86, "Cl3": -0.72, "Cl4": -0.73, "Cl5": -0.73}, "work_function_eV": {"the_layer_alone": 4.28, "with_it": 4.32}, "wavenumbers_cm-1": "12 17 24 29 32 34 138 139 203 206 207 393 578 580 591", "to_the_nearest_spectators_Å": ["Cl3–H(l) 3.06", "Cl3–H(l) 3.22", "Cl4–H(l) 3.28"], "structure_Å": "Cl1 0.00 0.00 6.16; Si2 -0.33 0.17 4.16; Cl3 -1.24 1.95 3.76; Cl4 -1.54 -1.35 3.54; Cl5 1.45 0.07 3.16; H(l) 0.19 4.19 2.25; H(l) -3.75 0.62 2.25; H(l) -0.79 -4.26 2.23"}, "run_times": ["a search for a fragment's layers with the learned potential PET-MAD (180 atoms): 7,710 s on 16 vCPUs (AMD EPYC).", "anneals by molecular dynamics, and relaxations with a learned potential, and not DFT (124 atoms): 94 s on one shared H100.", "relaxations with a learned potential, and not DFT, 2 runs (124 to 129 atoms): 1 s each on one shared H100.", "rev-vdW-DF2 relaxation of a slab in our DFT code, 8 runs (124 to 129 atoms): 78 to 722 s each on 16 vCPUs (AMD EPYC, Intel Xeon).", "rev-vdW-DF2 single point on a slab in our DFT code, with a search for lower electronic states, 4 runs (124 to 129 atoms): 52 to 1,566 s each on 16 vCPUs (AMD EPYC, Intel Xeon).", "a search for a fragment's poses with the learned potential PET-MAD (113 atoms): 900 s on 16 vCPUs (AMD EPYC).", "a search for a fragment's poses among spectators with the learned potential PET-MAD (129 atoms): 384 s on 16 vCPUs (AMD EPYC).", "r²SCAN+rVV10 single point on a slab in our DFT code, with a search for lower electronic states, 2 runs (124 to 129 atoms): 199 to 253 s each on 16 vCPUs (AMD EPYC).", "optB88-vdW single point on a slab in our DFT code, with a search for lower electronic states, 2 runs (124 to 129 atoms): 60 to 89 s each on 16 vCPUs (AMD EPYC).", "RPBE single point on a slab in our DFT code, with a search for lower electronic states, 2 runs (124 to 129 atoms): 61 to 171 s each on 16 vCPUs (AMD EPYC, Intel Xeon).", "rev-vdW-DF2 force constants of an adsorbate by finite differences in our DFT code (129 atoms): 1,309 s on 16 vCPUs (Intel Xeon)."]}